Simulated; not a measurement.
{"material": "amorphous Al₀.₅Si₀.₅O₁.₀₇N₀.₄₆ on Ga₂AsP", "family": "amorphous insulators on silicon, germanium and other cubic channels", "design": {"channel": "Ga2AsP", "host": "Si", "guest": "Al", "share": 0.5, "nitrogen": 0.3}, "what": "one periodic stack of amorphous Al₀.₅Si₀.₅O₁.₀₇N₀.₄₆ and Ga₂AsP(001), with two interfaces", "formula": "Al30Ga48As20N30O72P20Si30", "method": "A stack is periodic, with two abrupt interfaces on Ga₂AsP(001), and has no native oxide, interlayer, hydrogen or fixed charge. Both of the channel's faces end in Ga. The insulator has just enough extra anions to take the electrons of the faces' cut bonds. The channel is an unstrained, ordered cell of eight atoms, and not a random alloy. The insulator was melted and quenched between the faces by the learned potential PET-MAD, with every mass set to 25 u, under restraints that keep the channel whole, its back bonds free of anions, the anions apart and the film unpolarised. Then r²SCAN relaxed it for up to about eight steps at one k-point, with the channel's inner planes held, and lined up the two sides by the potentials at their atoms. The insulator's edges are medians over 6 cells of the glass alone, which PET-MAD quenched and r²SCAN relaxed. They are from PBE0 with 1/ε∞ of exact exchange, in one snapshot of PET-MAD's zero-point and 300 K vibrations. The channel's edges are HSE06's at r²SCAN's lattice, with the valence edge raised as spin–orbit coupling raises r²SCAN's. The code is our DFT code, but for the channel's lattice and spin–orbit shift and the glass's ε∞, which are VASP's.", "check_against_measurements": {"summary": "This method failed its check, against internal photoemission from one group on 12 channels and photoemission from seven groups on silicon. Between channels, a change in the insulator's conduction edge over the channel's valence edge was 0.68 eV off (root mean square), where 0.5 was allowed and predicting no change gives 0.70. A change of insulator was 0.69 eV off for electrons, against 0.64, and 0.87 for holes, against 0.92. Without silica, both were about twice as far off as predicting no change. Against internal photoemission, the conduction edges of insulators other than silica lay 0.5 eV too low on silicon, on average, and 0.5 eV too high on germanium. Barriers for holes were 0.7 eV too high on average, and Al₂O₃'s and HfO₂'s on silicon 0.9 to 2.3 eV too high. Nine of the alloy channels weren't compared, SiGe among them. The channel's gap, which the barrier for electrons subtracts, is unchecked, as are the density, the permittivity and the bonds.", "properties": {}}, "caveats": ["The potential feels no long-range field, and it sets where the ions near the interface end up, and so the interface's dipole. Melting eight pairs again in r²SCAN moved their mean barriers by up to 0.7 eV, and the standard errors leave that out.", "A stack has a gap if r²SCAN gives it over 0.3 eV at its one k-point. The others are averaged in, and the mean is unsound if they are the majority.", "By our own rule, a cell is partly crystallised if its cations' strongest Bragg peak is over half a perfect crystal's. Glassy ones have 0.15 to 0.4 of it, and some lie between.", "The hybrid's gaps of these glasses can miss those of real films by about 2 eV either way. Silica's is 9.9 eV against a measured 8.9 (Afanas'ev and Stesmans, 2000)."], "this_stack": {"electron_barrier_ev": 2.141, "hole_barrier_ev": 2.46, "r2scan_gap_at_one_k_point_ev": 1.515}, "mean_of_all_stacks": {"electron_barrier_ev": 2.477, "hole_barrier_ev": 2.123, "percent_with_a_gap": 90.0}, "partly_crystallised": false, "strongest_bragg_peak_of_the_cations": 0.135, "mean_atom_of_the_channel_faces": {"bonds_to_insulator_anions": 1.875, "bonds_to_insulator_cations": 0.438, "bonds_along_the_face": 0.0, "share_with_under_four_bonds": 0.062}, "largest_force_left_ev_angstrom": 0.122, "quench_ps": 13.8, "structure_from_learned_potential": {"lattice_angstrom": [[11.115, 0.0, 0.0], [0.0, 11.115, 0.0], [0.0, 0.0, 32.807]], "sites_fractional": [["Ga", 0.0132, 0.9869, 0.4124], ["Ga", 0.2296, 0.2167, 0.4206], ["Ga", 0.0198, 0.4983, 0.4229], ["Ga", 0.2708, 0.7661, 0.425], ["Ga", 0.5131, 0.9812, 0.421], ["Ga", 0.8123, 0.2566, 0.44], ["Ga", 0.4806, 0.4486, 0.4276], ["Ga", 0.7805, 0.7528, 0.4182], ["P", 0.1304, 0.3654, 0.3812], ["As", 0.3871, 0.1206, 0.3817], ["P", 0.1402, 0.8628, 0.3766], ["As", 0.3812, 0.613, 0.3869], ["P", 0.6403, 0.3621, 0.3899], ["As", 0.8761, 0.1278, 0.3822], ["P", 0.6348, 0.862, 0.3797], ["As", 0.8907, 0.6154, 0.3775], ["Ga", 0.0042, 0.2497, 0.3383], ["Ga", 0.2518, 0.0034, 0.338], ["Ga", 0.0081, 0.7484, 0.3364], ["Ga", 0.2482, 0.4985, 0.34], ["Ga", 0.5115, 0.2537, 0.3409], ["Ga", 0.7451, 0.0014, 0.3391], ["Ga", 0.5045, 0.7417, 0.3396], ["Ga", 0.7422, 0.4959, 0.341], ["P", 0.125, 0.125, 0.2965], ["As", 0.375, 0.375, 0.2965], ["P", 0.125, 0.625, 0.2965], ["As", 0.375, 0.875, 0.2965], ["P", 0.625, 0.125, 0.2965], ["As", 0.875, 0.375, 0.2965], ["P", 0.625, 0.625, 0.2965], ["As", 0.875, 0.875, 0.2965], ["Ga", 0.0044, 0.0, 0.2541], ["Ga", 0.2456, 0.25, 0.2541], ["Ga", 0.0044, 0.5, 0.2541], ["Ga", 0.2456, 0.75, 0.2541], ["Ga", 0.5044, 0.0, 0.2541], ["Ga", 0.7456, 0.25, 0.2541], ["Ga", 0.5044, 0.5, 0.2541], ["Ga", 0.7456, 0.75, 0.2541], ["P", 0.125, 0.375, 0.2118], ["As", 0.375, 0.125, 0.2118], ["P", 0.125, 0.875, 0.2118], ["As", 0.375, 0.625, 0.2118], ["P", 0.625, 0.375, 0.2118], ["As", 0.875, 0.125, 0.2118], ["P", 0.625, 0.875, 0.2118], ["As", 0.875, 0.625, 0.2118], ["Ga", 0.0044, 0.25, 0.1694], ["Ga", 0.2456, 0.0, 0.1694], ["Ga", 0.0044, 0.75, 0.1694], ["Ga", 0.2456, 0.5, 0.1694], ["Ga", 0.5044, 0.25, 0.1694], ["Ga", 0.7456, 0.0, 0.1694], ["Ga", 0.5044, 0.75, 0.1694], ["Ga", 0.7456, 0.5, 0.1694], ["P", 0.125, 0.125, 0.1271], ["As", 0.375, 0.375, 0.1271], ["P", 0.125, 0.625, 0.1271], ["As", 0.375, 0.875, 0.1271], ["P", 0.625, 0.125, 0.1271], ["As", 0.875, 0.375, 0.1271], ["P", 0.625, 0.625, 0.1271], ["As", 0.875, 0.875, 0.1271], ["Ga", 0.998, 0.0075, 0.0857], ["Ga", 0.252, 0.2493, 0.0845], ["Ga", 0.0026, 0.502, 0.0843], ["Ga", 0.2445, 0.7465, 0.0865], ["Ga", 0.5006, 0.005, 0.0838], ["Ga", 0.7459, 0.2581, 0.0837], ["Ga", 0.5144, 0.4934, 0.083], ["Ga", 0.7375, 0.7511, 0.0842], ["P", 0.1283, 0.3765, 0.0428], ["As", 0.3848, 0.1382, 0.0385], ["P", 0.1222, 0.8772, 0.0484], ["As", 0.3776, 0.6198, 0.0464], ["P", 0.6437, 0.3806, 0.0344], ["As", 0.8682, 0.1324, 0.0418], ["P", 0.6122, 0.8716, 0.042], ["As", 0.8706, 0.627, 0.0398], ["Ga", 0.0348, 0.2252, 0.0042], ["Ga", 0.2505, 0.996, 0.0059], ["Ga", 0.9562, 0.8047, 0.0112], ["Ga", 0.2494, 0.5047, 0.0022], ["Ga", 0.5511, 0.2279, 0.993], ["Ga", 0.7383, 0.9911, 0.0014], ["Ga", 0.4449, 0.7849, 0.0036], ["Ga", 0.7805, 0.5081, 0.985], ["Al", 0.7363, 0.0317, 0.487], ["N", 0.6225, 0.8702, 0.812], ["Si", 0.5952, 0.6384, 0.6344], ["Si", 0.9132, 0.1089, 0.866], ["O", 0.343, 0.1603, 0.8389], ["Al", 0.0063, 0.987, 0.9573], ["Si", 0.2677, 0.9289, 0.6207], ["O", 0.747, 0.0078, 0.6551], ["Si", 0.7536, 0.6166, 0.511], ["Al", 0.9563, 0.737, 0.8295], ["N", 0.8765, 0.9182, 0.9804], ["Al", 0.2432, 0.7826, 0.6796], ["Al", 0.7851, 0.5802, 0.9024], ["O", 0.7137, 0.7101, 0.5474], ["Al", 0.6914, 0.0138, 0.835], ["N", 0.9398, 0.8498, 0.7794], ["O", 0.6936, 0.2638, 0.6458], ["O", 0.4274, 0.3109, 0.7823], ["O", 0.7623, 0.6949, 0.777], ["O", 0.1919, 0.6176, 0.5519], ["Al", 0.7451, 0.8672, 0.6294], ["O", 0.1024, 0.7738, 0.7068], ["O", 0.4183, 0.3646, 0.4689], ["N", 0.3155, 0.7348, 0.8083], ["Si", 0.8398, 0.2218, 0.5387], ["O", 0.9067, 0.3873, 0.4513], ["Al", 0.3966, 0.3072, 0.5881], ["O", 0.6093, 0.0352, 0.46], ["Si", 0.1036, 0.4576, 0.8413], ["Al", 0.4057, 0.3527, 0.9221], ["O", 0.9786, 0.5683, 0.7338], ["N", 0.8692, 0.5376, 0.5318], ["N", 0.2522, 0.7541, 0.4803], ["O", 0.506, 0.6982, 0.602], ["Si", 0.3393, 0.3099, 0.5107], ["O", 0.2696, 0.7044, 0.898], ["N", 0.8012, 0.1774, 0.4907], ["O", 0.7914, 0.4406, 0.6922], ["O", 0.5285, 0.3001, 0.9449], ["O", 0.4171, 0.0675, 0.9163], ["Si", 0.4581, 0.6354, 0.7165], ["Al", 0.4338, 0.6348, 0.7916], ["Si", 0.1019, 0.9323, 0.8918], ["Al", 0.6851, 0.72, 0.8241], ["N", 0.0377, 0.0574, 0.7229], ["N", 0.0946, 0.8636, 0.9364], ["Si", 0.2185, 0.4868, 0.5702], ["O", 0.8728, 0.2321, 0.8875], ["Si", 0.7569, 0.2225, 0.7645], ["Si", 0.0251, 0.2508, 0.7923], ["O", 0.6307, 0.0895, 0.9716], ["Al", 0.8137, 0.1516, 0.6307], ["Al", 0.1717, 0.0907, 0.4908], ["Si", 0.1743, 0.1015, 0.7461], ["O", 0.5578, 0.5908, 0.821], ["Al", 0.524, 0.3694, 0.7489], ["N", 0.076, 0.8453, 0.8494], ["N", 0.6895, 0.8948, 0.7311], ["O", 0.3266, 0.4432, 0.5999], ["O", 0.2119, 0.7976, 0.629], ["Si", 0.5889, 0.7331, 0.9315], ["O", 0.0006, 0.0436, 0.9034], ["O", 0.2519, 0.2246, 0.4774], ["N", 0.3341, 0.1954, 0.5501], ["O", 0.4472, 0.525, 0.7495], ["O", 0.222, 0.6429, 0.9697], ["N", 0.8748, 0.4293, 0.6163], ["Al", 0.9308, 0.4223, 0.7182], ["Al", 0.0327, 0.9679, 0.8101], ["Al", 0.9332, 0.349, 0.9155], ["O", 0.2367, 0.4024, 0.5287], ["Si", 0.7647, 0.8448, 0.5571], ["Si", 0.7492, 0.4148, 0.6467], ["O", 0.2188, 0.0113, 0.8805], ["N", 0.1749, 0.9605, 0.7733], ["N", 0.8013, 0.7015, 0.4714], ["O", 0.3915, 0.8934, 0.4456], ["O", 0.0985, 0.4553, 0.5986], ["Al", 0.3135, 0.8794, 0.7829], ["N", 0.808, 0.9142, 0.5146], ["O", 0.0723, 0.4148, 0.8891], ["O", 0.0801, 0.6087, 0.8377], ["O", 0.9023, 0.8868, 0.4406], ["Al", 0.1712, 0.3473, 0.9265], ["N", 0.9187, 0.2724, 0.7514], ["N", 0.3885, 0.9514, 0.5903], ["Al", 0.2981, 0.2788, 0.806], ["O", 0.0361, 0.3987, 0.6788], ["N", 0.1657, 0.23, 0.7734], ["Si", 0.3529, 0.8582, 0.4938], ["O", 0.017, 0.7808, 0.5081], ["O", 0.5751, 0.696, 0.8828], ["Si", 0.0127, 0.4726, 0.6376], ["Al", 0.5664, 0.0261, 0.924], ["Si", 0.557, 0.5515, 0.8694], ["O", 0.2819, 0.2489, 0.9064], ["O", 0.0532, 0.0867, 0.5223], ["N", 0.1767, 0.0299, 0.5952], ["N", 0.29, 0.4384, 0.9497], ["O", 0.129, 0.0798, 0.439], ["N", 0.0005, 0.1284, 0.8235], ["Si", 0.6831, 0.0246, 0.7021], ["O", 0.522, 0.7232, 0.7529], ["Si", 0.3045, 0.0528, 0.562], ["N", 0.3332, 0.8784, 0.9773], ["Al", 0.6124, 0.4025, 0.5306], ["Al", 0.2038, 0.7219, 0.8488], ["O", 0.6411, 0.5259, 0.5003], ["Si", 0.8128, 0.8044, 0.7496], ["O", 0.3233, 0.9323, 0.6738], ["Si", 0.5479, 0.2298, 0.6659], ["O", 0.47, 0.67, 0.953], ["Al", 0.9694, 0.4496, 0.4978], ["O", 0.6974, 0.7329, 0.6478], ["O", 0.862, 0.855, 0.5941], ["O", 0.6489, 0.502, 0.6245], ["Si", 0.3219, 0.1152, 0.8842], ["Si", 0.8549, 0.4251, 0.5653], ["O", 0.0067, 0.3836, 0.8145], ["Al", 0.2282, 0.787, 0.9489], ["N", 0.4371, 0.9383, 0.751], ["O", 0.6797, 0.4863, 0.8782], ["O", 0.1107, 0.0834, 0.9839], ["N", 0.875, 0.1308, 0.5797], ["O", 0.0051, 0.6166, 0.6538], ["O", 0.2975, 0.1144, 0.7185], ["O", 0.8427, 0.9865, 0.8527], ["N", 0.7354, 0.3298, 0.5554], ["O", 0.4378, 0.4945, 0.8911], ["O", 0.4667, 0.2289, 0.6263], ["O", 0.7097, 0.6575, 0.9441], ["Al", 0.133, 0.6676, 0.5049], ["O", 0.3291, 0.6908, 0.7085], ["O", 0.5922, 0.8726, 0.9389], ["Si", 0.5697, 0.8674, 0.7637], ["O", 0.4646, 0.8288, 0.5224], ["O", 0.7279, 0.1367, 0.8022], ["O", 0.8229, 0.6839, 0.8569], ["O", 0.284, 0.9868, 0.5132], ["O", 0.9288, 0.1842, 0.664], ["O", 0.2378, 0.416, 0.8312], ["O", 0.6471, 0.8988, 0.5835], ["O", 0.528, 0.6051, 0.677], ["N", 0.8627, 0.4784, 0.9369], ["O", 0.5206, 0.3339, 0.6971], ["Al", 0.0516, 0.8968, 0.7379], ["Al", 0.3369, 0.5909, 0.9302], ["Si", 0.9885, 0.6696, 0.6993], ["N", 0.5405, 0.0836, 0.6903], ["Si", 0.9238, 0.155, 0.7119], ["Si", 0.4054, 0.0211, 0.7081], ["O", 0.6745, 0.3392, 0.7621], ["O", 0.4699, 0.3618, 0.5417], ["O", 0.8803, 0.7699, 0.7061], ["O", 0.6301, 0.0606, 0.8792], ["Al", 0.0275, 0.0642, 0.5728], ["N", 0.079, 0.5424, 0.4725], ["Al", 0.4975, 0.8345, 0.5746], ["N", 0.7735, 0.129, 0.7224], ["O", 0.9535, 0.3296, 0.5377], ["O", 0.0417, 0.2914, 0.9511], ["Si", 0.8961, 0.8179, 0.4862]]}, "structure_after_r2scan": {"lattice_angstrom": [[11.115, 0.0, 0.0], [0.0, 11.115, 0.0], [0.0, 0.0, 32.807]], "sites_fractional": [["Ga", 0.0071, 0.989, 0.4122], ["Ga", 0.2227, 0.2199, 0.4203], ["Ga", 0.0123, 0.5, 0.423], ["Ga", 0.2619, 0.7689, 0.425], ["Ga", 0.5012, 0.9838, 0.4209], ["Ga", 0.7955, 0.2652, 0.4383], ["Ga", 0.4789, 0.4547, 0.4305], ["Ga", 0.7728, 0.7569, 0.4159], ["P", 0.1254, 0.3685, 0.381], ["As", 0.38, 0.1233, 0.3814], ["P", 0.135, 0.8651, 0.3762], ["As", 0.3777, 0.615, 0.3881], ["P", 0.6345, 0.3655, 0.3903], ["As", 0.871, 0.1305, 0.3824], ["P", 0.6275, 0.8672, 0.3793], ["As", 0.8862, 0.6179, 0.3769], ["Ga", 0.0023, 0.2485, 0.3384], ["Ga", 0.2494, 0.0027, 0.3377], ["Ga", 0.0066, 0.7479, 0.336], ["Ga", 0.2473, 0.4987, 0.3403], ["Ga", 0.51, 0.253, 0.3412], ["Ga", 0.7445, 0.002, 0.339], ["Ga", 0.5022, 0.7409, 0.3398], ["Ga", 0.7409, 0.4958, 0.3408], ["P", 0.125, 0.125, 0.2965], ["As", 0.375, 0.375, 0.2965], ["P", 0.125, 0.625, 0.2965], ["As", 0.375, 0.875, 0.2965], ["P", 0.625, 0.125, 0.2965], ["As", 0.875, 0.375, 0.2965], ["P", 0.625, 0.625, 0.2965], ["As", 0.875, 0.875, 0.2965], ["Ga", 0.0044, 0.0, 0.2541], ["Ga", 0.2456, 0.25, 0.2541], ["Ga", 0.0044, 0.5, 0.2541], ["Ga", 0.2456, 0.75, 0.2541], ["Ga", 0.5044, 0.0, 0.2541], ["Ga", 0.7456, 0.25, 0.2541], ["Ga", 0.5044, 0.5, 0.2541], ["Ga", 0.7456, 0.75, 0.2541], ["P", 0.125, 0.375, 0.2118], ["As", 0.375, 0.125, 0.2118], ["P", 0.125, 0.875, 0.2118], ["As", 0.375, 0.625, 0.2118], ["P", 0.625, 0.375, 0.2118], ["As", 0.875, 0.125, 0.2118], ["P", 0.625, 0.875, 0.2118], ["As", 0.875, 0.625, 0.2118], ["Ga", 0.0044, 0.25, 0.1694], ["Ga", 0.2456, 0.0, 0.1694], ["Ga", 0.0044, 0.75, 0.1694], ["Ga", 0.2456, 0.5, 0.1694], ["Ga", 0.5044, 0.25, 0.1694], ["Ga", 0.7456, 0.0, 0.1694], ["Ga", 0.5044, 0.75, 0.1694], ["Ga", 0.7456, 0.5, 0.1694], ["P", 0.125, 0.125, 0.1271], ["As", 0.375, 0.375, 0.1271], ["P", 0.125, 0.625, 0.1271], ["As", 0.375, 0.875, 0.1271], ["P", 0.625, 0.125, 0.1271], ["As", 0.875, 0.375, 0.1271], ["P", 0.625, 0.625, 0.1271], ["As", 0.875, 0.875, 0.1271], ["Ga", 0.9956, 0.0094, 0.0857], ["Ga", 0.2491, 0.252, 0.0844], ["Ga", 0.9994, 0.5047, 0.0842], ["Ga", 0.2421, 0.7482, 0.0861], ["Ga", 0.4987, 0.0071, 0.0839], ["Ga", 0.7426, 0.2608, 0.0837], ["Ga", 0.5116, 0.4968, 0.0827], ["Ga", 0.7356, 0.7524, 0.0837], ["P", 0.1246, 0.3797, 0.043], ["As", 0.3803, 0.1397, 0.0385], ["P", 0.1176, 0.8787, 0.0476], ["As", 0.3754, 0.6236, 0.0451], ["P", 0.6392, 0.3843, 0.0344], ["As", 0.8638, 0.1342, 0.0419], ["P", 0.6076, 0.8731, 0.0415], ["As", 0.8684, 0.6306, 0.0385], ["Ga", 0.028, 0.2308, 0.0042], ["Ga", 0.2429, 0.0004, 0.0055], ["Ga", 0.9526, 0.8084, 0.0089], ["Ga", 0.2408, 0.5116, 0.0019], ["Ga", 0.5435, 0.2323, 0.9935], ["Ga", 0.7316, 0.9951, 0.0009], ["Ga", 0.4381, 0.7921, 0.0025], ["Ga", 0.7708, 0.5153, 0.9843], ["Al", 0.7195, 0.0395, 0.4854], ["N", 0.6074, 0.8795, 0.812], ["Si", 0.5835, 0.6456, 0.6346], ["Si", 0.9016, 0.1165, 0.8656], ["O", 0.3217, 0.1678, 0.8369], ["Al", 0.9977, 0.9956, 0.9568], ["Si", 0.2471, 0.9318, 0.6196], ["O", 0.7302, 0.0114, 0.6539], ["Si", 0.7339, 0.6214, 0.5084], ["Al", 0.9415, 0.7438, 0.829], ["N", 0.8694, 0.9226, 0.9795], ["Al", 0.2257, 0.7845, 0.6789], ["Al", 0.7735, 0.5877, 0.9018], ["O", 0.6937, 0.716, 0.5446], ["Al", 0.6827, 0.0196, 0.834], ["N", 0.9223, 0.853, 0.7795], ["O", 0.6732, 0.2672, 0.6438], ["O", 0.4085, 0.3148, 0.7798], ["O", 0.7419, 0.7006, 0.7767], ["O", 0.1779, 0.6256, 0.5517], ["Al", 0.732, 0.8736, 0.6265], ["O", 0.0858, 0.7763, 0.707], ["O", 0.4169, 0.3666, 0.4713], ["N", 0.2977, 0.7414, 0.8076], ["Si", 0.822, 0.227, 0.5369], ["O", 0.8959, 0.3918, 0.4497], ["Al", 0.3743, 0.3134, 0.5891], ["O", 0.5899, 0.0482, 0.4599], ["Si", 0.0878, 0.4636, 0.8399], ["Al", 0.3948, 0.3587, 0.9225], ["O", 0.9566, 0.5731, 0.7328], ["N", 0.8475, 0.5423, 0.5298], ["N", 0.2341, 0.7619, 0.4799], ["O", 0.4883, 0.7083, 0.6047], ["Si", 0.3257, 0.3155, 0.5117], ["O", 0.256, 0.7092, 0.8974], ["N", 0.7887, 0.1829, 0.4886], ["O", 0.7701, 0.4428, 0.6908], ["O", 0.5171, 0.3093, 0.9464], ["O", 0.4136, 0.0765, 0.9118], ["Si", 0.4458, 0.6428, 0.7166], ["Al", 0.4152, 0.6397, 0.7915], ["Si", 0.091, 0.9378, 0.8913], ["Al", 0.6683, 0.7282, 0.8242], ["N", 0.0169, 0.0618, 0.7222], ["N", 0.0857, 0.8714, 0.9365], ["Si", 0.1997, 0.4939, 0.5698], ["O", 0.859, 0.2369, 0.8883], ["Si", 0.7397, 0.2285, 0.7631], ["Si", 0.0075, 0.2586, 0.7907], ["O", 0.6216, 0.0943, 0.9717], ["Al", 0.795, 0.1564, 0.6285], ["Al", 0.1601, 0.0985, 0.4904], ["Si", 0.1541, 0.1061, 0.7449], ["O", 0.5403, 0.5965, 0.8208], ["Al", 0.5073, 0.376, 0.7478], ["N", 0.0617, 0.8512, 0.8491], ["N", 0.671, 0.9, 0.7305], ["O", 0.3025, 0.4481, 0.6013], ["O", 0.1915, 0.801, 0.6286], ["Si", 0.578, 0.7397, 0.9306], ["O", 0.9892, 0.0493, 0.9026], ["O", 0.2416, 0.2323, 0.477], ["N", 0.3159, 0.2006, 0.5505], ["O", 0.4336, 0.5314, 0.7491], ["O", 0.2133, 0.6508, 0.97], ["N", 0.8522, 0.4348, 0.6146], ["Al", 0.9098, 0.4277, 0.7162], ["Al", 0.0088, 0.9753, 0.8104], ["Al", 0.9213, 0.3551, 0.9153], ["O", 0.2222, 0.4094, 0.5285], ["Si", 0.7464, 0.8503, 0.5541], ["Si", 0.7275, 0.4183, 0.6452], ["O", 0.2097, 0.0154, 0.881], ["N", 0.1544, 0.9669, 0.7728], ["N", 0.7854, 0.7047, 0.4691], ["O", 0.3807, 0.8948, 0.4457], ["O", 0.0757, 0.4659, 0.5967], ["Al", 0.2939, 0.8863, 0.7824], ["N", 0.7898, 0.9185, 0.5114], ["O", 0.0597, 0.4179, 0.8876], ["O", 0.0641, 0.6144, 0.8374], ["O", 0.8959, 0.8852, 0.4386], ["Al", 0.1593, 0.3535, 0.9256], ["N", 0.8998, 0.2778, 0.7499], ["N", 0.3703, 0.9563, 0.5906], ["Al", 0.2789, 0.2854, 0.8035], ["O", 0.0147, 0.405, 0.6767], ["N", 0.1466, 0.2372, 0.771], ["Si", 0.3369, 0.8634, 0.4937], ["O", 0.9977, 0.7828, 0.5084], ["O", 0.566, 0.7025, 0.8818], ["Si", 0.99, 0.4798, 0.6357], ["Al", 0.5606, 0.0334, 0.9233], ["Si", 0.5448, 0.557, 0.8689], ["O", 0.2715, 0.2541, 0.9063], ["O", 0.0386, 0.0913, 0.5206], ["N", 0.1568, 0.0317, 0.5938], ["N", 0.2778, 0.4446, 0.9491], ["O", 0.1235, 0.0833, 0.4383], ["N", 0.9873, 0.1397, 0.8232], ["Si", 0.6646, 0.0286, 0.7007], ["O", 0.5023, 0.7316, 0.754], ["Si", 0.2869, 0.0576, 0.5621], ["N", 0.3268, 0.8857, 0.976], ["Al", 0.5904, 0.4042, 0.5273], ["Al", 0.1883, 0.7277, 0.8485], ["O", 0.6206, 0.5298, 0.4975], ["Si", 0.7941, 0.8099, 0.7497], ["O", 0.3047, 0.9345, 0.6735], ["Si", 0.5288, 0.2332, 0.6652], ["O", 0.4587, 0.6768, 0.9515], ["Al", 0.9515, 0.4554, 0.4969], ["O", 0.6929, 0.7357, 0.6441], ["O", 0.8464, 0.8629, 0.5904], ["O", 0.6261, 0.506, 0.624], ["Si", 0.3102, 0.1224, 0.8826], ["Si", 0.8323, 0.4305, 0.5633], ["O", 0.9901, 0.3916, 0.8129], ["Al", 0.2194, 0.7936, 0.9482], ["N", 0.4188, 0.9455, 0.7507], ["O", 0.6681, 0.4933, 0.8777], ["O", 0.1031, 0.0897, 0.9839], ["N", 0.8563, 0.1344, 0.5775], ["O", 0.9826, 0.6233, 0.6531], ["O", 0.2771, 0.1176, 0.7172], ["O", 0.8385, 0.9911, 0.8493], ["N", 0.7145, 0.3338, 0.5526], ["O", 0.4264, 0.5, 0.8911], ["O", 0.4423, 0.2331, 0.6271], ["O", 0.698, 0.6641, 0.9439], ["Al", 0.1168, 0.6737, 0.5048], ["O", 0.3165, 0.692, 0.7054], ["O", 0.5817, 0.8792, 0.938], ["Si", 0.5518, 0.8758, 0.7639], ["O", 0.4469, 0.8315, 0.5228], ["O", 0.715, 0.1425, 0.8012], ["O", 0.8084, 0.6918, 0.8564], ["O", 0.2709, 0.9935, 0.5129], ["O", 0.9085, 0.1881, 0.6624], ["O", 0.222, 0.4235, 0.8289], ["O", 0.6304, 0.9044, 0.5817], ["O", 0.5309, 0.6199, 0.6802], ["N", 0.852, 0.4859, 0.9362], ["O", 0.5063, 0.339, 0.6963], ["Al", 0.032, 0.9014, 0.7376], ["Al", 0.3248, 0.5969, 0.9296], ["Si", 0.9697, 0.6754, 0.6987], ["N", 0.5216, 0.0871, 0.6893], ["Si", 0.9041, 0.1595, 0.7102], ["Si", 0.3859, 0.025, 0.7072], ["O", 0.6564, 0.3447, 0.7622], ["O", 0.4507, 0.3688, 0.544], ["O", 0.8644, 0.7785, 0.7062], ["O", 0.6359, 0.0664, 0.8803], ["Al", 0.008, 0.0651, 0.5705], ["N", 0.0653, 0.547, 0.4731], ["Al", 0.4797, 0.8402, 0.5748], ["N", 0.7535, 0.1346, 0.721], ["O", 0.9338, 0.3363, 0.537], ["O", 0.0308, 0.2988, 0.9511], ["Si", 0.8803, 0.8205, 0.4846]]}, "definitions": "The barrier for holes is the channel's valence edge less the insulator's, and that for electrons is the insulator's conduction edge less the channel's. By our own rule, the glass's valence edge passes over one filled level for every 20 anions, which in oxides usually puts it 0.2 to 0.7 eV under the highest, and with nitrogen can put it further. Its conduction edge passes over up to as many empty levels that are spread over fewer than ten atoms.", "run_times": ["r²SCAN and HSE06 on the channel's crystal in our DFT code (8 atoms): 49 s on 16 vCPUs (AMD EPYC).", "melt, quench and vibrations of the glass with PET-MAD, 6 runs (126 atoms): 1,967 to 2,327 s each on 4 vCPUs (Intel Xeon).", "r²SCAN relaxation of the glass in our DFT code, 6 runs (126 atoms): 115 to 253 s each on 16 vCPUs (AMD EPYC, Intel Xeon).", "levels of the glass in our DFT code, once with HSE06 and twice with dielectric-dependent PBE0, 6 runs (126 atoms): 173 to 290 s each on 16 vCPUs (AMD EPYC, Intel Xeon).", "melt and quench of the insulator on the channel with PET-MAD, 10 runs (250 atoms): 759 to 1,618 s each on 16 vCPUs (AMD EPYC, Intel Xeon).", "r²SCAN relaxation of the stack in our DFT code, 10 runs (250 atoms): 157 to 371 s each on 16 vCPUs (AMD EPYC, Intel Xeon)."]}